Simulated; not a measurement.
{"formula": "KZr2(PO4)3", "space_group": "R-3c", "property": "relaxed structure and formation energy", "method": {"name": "r²SCAN", "program": "dft", "known_error": "On oxides and halides in our tests, it missed measured formation enthalpies by 0.07 eV per atom and volumes by 1% on average. Its competing phases and elements may have used any of our builds. Put on one zero, their energies agreed within 0.13 meV per atom in nine of ten, but about one magnetic run in fifty ended in another state."}, "notes": ["A learned potential took the relaxation's first steps, and DFT finished it. No distortion of lower symmetry was looked for, except any that an order of spins or orbitals brings, so the crystal may be unstable against one.", "The hull is built from a list of measured and predicted phases of these elements, in the same method. Most of those were relaxed by a learned potential and then loosely by DFT, which in a few left the potential's cell as it was.", "In our tests the cohesive energies of 22 transition metals missed by 0.4 eV per atom on average, and a compound carries its elements' errors in proportion.", "A label such as O1 counts that element's sites, in the structure's order.", "The formation energy is relative to bcc K, ω-Zr (lower in r²SCAN than its usual form), black P (measured enthalpies usually start from red P or else from white P, which lies higher) and O₂ molecules.", "Our list of phases has no other structure of this formula, so none was compared.", "The gap in r²SCAN is typically 20 to 30% too narrow, by our tests."], "structure": {"cell": {"a": 8.78, "c": 23.976}, "sites": [["K", "6b", 0, 0, 0], ["Zr", "12c", 0, 0, 0.1492], ["P", "18e", 0.2872, 0, 0.25], ["O", "36f", 0.0256, 0.1987, 0.9045], ["O", "36f", 0.0413, 0.2098, 0.1988]], "relaxed_in": "r²SCAN", "before_relaxation": {"source": "a measured one from the Crystallography Open Database", "space_group": "R-3c", "cell": {"a": 8.71, "c": 23.89}, "sites": [["K", "6b", 0, 0, 0], ["Zr", "12c", 0, 0, 0.1497], ["P", "18e", 0.287, 0, 0.25], ["O", "36f", 0.0266, 0.1982, 0.9039], ["O", "36f", 0.0432, 0.2112, 0.1994]]}}, "values": {"formation_energy_eV_per_atom": -2.971, "energy_above_hull_meV_per_atom": 0, "cohesive_energy_eV_per_atom": 6.11, "band_gap_eV": 5.09, "gap_is_direct": false, "least_direct_gap_eV": 5.12, "density_g_per_cm3": 3.15, "volume_Å3_per_atom": 14.82, "magnetic_order": "none", "dimensions_of_bonding": 3, "is_polar": false, "nearest_neighbours_Å": {"P–O": 1.53, "Zr–O": 2.07, "K–O": 2.82}, "neighbours": {"K": "6 O at 2.82 Å", "Zr": "6 O (3 at 2.07 and 3 at 2.09 Å) [ZrO₆ octahedron, angles 86 to 94°]", "P": "4 O at 1.53 Å", "O1": "1 P at 1.53 Å, 1 Zr at 2.09 Å (P–O–Zr 153°) and 1 K at 2.82 Å", "O2": "1 P at 1.53 Å and 1 Zr at 2.07 Å (P–O–Zr 152°)"}, "shortest_distances_of_other_pairs_Å": {"K–Zr": 3.58}, "lowest_mixture_of_other_formulas": [{"formula": "Zr2O(PO4)2", "space_group": "Cmce", "share_of_atoms": 0.361, "formation_energy_eV_per_atom": -3.089, "structure_is_from": "the Materials Project"}, {"formula": "K2Zr(PO4)2", "space_group": "P-3", "share_of_atoms": 0.361, "formation_energy_eV_per_atom": -2.819, "structure_is_from": "the Materials Project"}, {"formula": "ZrP2O7", "space_group": "P2_1/c", "share_of_atoms": 0.278, "formation_energy_eV_per_atom": -2.859, "structure_is_by_analogy": true}], "energy_above_that_mixture_meV_per_atom": -44}, "measured": ["Measured at an unlisted temperature: a = 8.710 Å and c = 23.890 Å (Šljukić et al., Zeitschrift für Kristallographie 130, 148, 1969; COD 9008181). The relaxed volume is 2.0% larger. In the measured cell, the relaxed fractional coordinates put every atom within 0.03 Å of its measured place.", "Measured: density 3.194 g/cm³ (kosnarite, single crystal, measured specific gravity).", "Measured: density 3.23 g/cm³ (single crystal).", "Measured: density 3.22 g/cm³ (single crystal, X-ray density, X-ray diffraction).", "Measured: volume 14.53 Å³/atom (diffraction)."], "notes_on_the_results": {"notes": ["Through its 6 O, Zr shares corners with 6 P. Through its 4 O, P shares corners with 4 Zr. That count leaves out K.", "The relaxed crystal is itself among the listed phases, one from the Materials Project, and the Materials Project or the COD lists a sample in its space group.", "No moments survive from a start with parallel spins.", "The band gap is indirect, from Γ to a point near k = (0, 0, 0.78). At their nearest, the two edges' k-points lie 0.20 Å⁻¹ apart. The least direct gap lies at a point near k = (0, 0, 0.75). Here k is in the reciprocal axes of the conventional cell."]}, "run_times": {"relaxation_and_ground_state": ["The learned potential PET-MAD, first guess at the structure, which DFT may not use (36 atoms): 21 s on 4 vCPUs (Intel Xeon).", "r²SCAN single point, 2 runs (36 atoms): 10 s (108 k-points) and 12 s (25 k-points, spin-polarised) on 16 vCPUs (AMD EPYC).", "r²SCAN relaxation (36 atoms, 25 k-points, 4 steps): 10 s on 16 vCPUs (AMD EPYC).", "r²SCAN single point with band energies, 2 runs (36 atoms, 25 k-points): 15 s (bands at 19 k-points) and 16 s (bands at 29 k-points) on 16 vCPUs (AMD EPYC).", "Together these used 18 vCPU-minutes."]}}